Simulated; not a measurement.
{"formula": "Ba3SiO5", "space_group": "I4/mcm", "property": "point defect", "of": {"defect": "Cl on O's site", "site": ["O", "4c", 0, 0, 0]}, "method": {"name": "HSE06 supercell at one k-point, with the atoms held where r²SCAN left them after a search in PBEsol, and corrected for its size", "program": "VASP 6.6.1, with our DFT code for the band gap and the permittivities, and pydefect 0.10.1 for the correction", "known_error": "Twenty donors' levels were 0.13 eV from measured ones on average, but the eight deeper than 0.1 eV were 0.3 off and the worst 1.2."}, "notes": ["Charges from +1 to −1 were calculated, in a supercell of 72 atoms whose images lie 10.3 Å apart. There, at one mean-value k-point, away from Γ, VASP relaxed nine defect structures with PBEsol, and then, with r²SCAN, the best at each charge that the defect held. A relaxation stops, often at its first step in the second functional, once it is predicted to gain under 4 meV more in the first or 8 meV in the second, and that gain is counted. One that runs out of steps may have up to 50 meV left. The size correction (after Kumagai and Oba) uses a static permittivity of 20 to 28 by axis. Of two sites it is on the one that is lowest at a charge of +1, by 1.73 eV in PBEsol. Its other charges were started only there, and on another site its levels may differ.", "Only the nearest neighbours are listed, so longer bonds may be left out.", "The remaining notes are on the crystal's structure and ground state.", "The gap in r²SCAN is typically 20 to 30% too narrow, by our tests."], "caution": "Some of these results are doubtful; see the notes after them.", "values": {"host_band_gap_eV": 5.01, "stable_charges": [1, 0], "further_charges_may_be_stable": true, "transition_levels": [{"charges": "+1/0", "above_valence_band_eV": null, "below_conduction_band_eV": null}]}, "structure": {"cell": {"a": 7.299, "c": 11.273}, "sites": [["Ba", "4a", 0, 0, 0.25], ["Ba", "8h", 0.1824, 0.6824, 0], ["Si", "4b", 0, 0.5, 0.25], ["O", "4c", 0, 0, 0], ["O", "16l", 0.1272, 0.6272, 0.3373]], "relaxed_in": "r²SCAN", "starting_structure": "a measured one from the Crystallography Open Database"}, "ground_state": {"method": "r²SCAN", "program": "our DFT code", "energy_above_hull_meV_per_atom": 0, "magnetic_order": "none"}, "notes_on_the_results": {"notes": ["VASP then ran HSE06 on two of the defect's structures and on the perfect cell, with the atoms held. Those are the states that were stable in r²SCAN or might become so, and the hybrid hasn't tested any other charge. The valence-band top is the perfect cell's highest level, moved by r²SCAN's step from its k-point to the true top, and the gap of 5.0 eV is HSE06's by our DFT code.", "As the Fermi level rises through the gap, the defect's charge goes from +1 to 0. (+1/0) isn't settled: at a charge of 0, the study in r²SCAN, with self-interaction taken out, traps its electron, and the hybrid binds it less than that study does, and by under 0.6 eV if at all, on a structure from that study. It isn't known whether the defect can turn negative.", "Counting from the valence-band top, the study from r²SCAN's energies, in the same gap, has (+1/0) at 4.56 eV. That study's energy at a charge of 0 isn't plain r²SCAN's, whose self-interaction tends to spread a carrier. The trapped electron's energy is taken from its orbital, as calculated in the same structure without that carrier. Not all of that study's levels are settled.", "At a charge of +1, it has 6 Ba at 2.89 to 3.03 Å and 8 O at 3.40 Å, where O had 6 Ba at 2.67 to 2.82 Å and 8 O at 3.41 Å.", "With self-interaction taken out, the study in r²SCAN traps an electron 0.45 eV from the conduction-band bottom, at a charge of 0. Methods can differ by half an eV or more on such a carrier, even on one structure.", "These further numbers aren't settled. A state at a charge of 0 isn't counted, since a carrier is bound less than in r²SCAN with its self-interaction taken out. If it is counted, then by HSE06's own states, at +1 and 0, (+1/0) lies 0.20 eV below the conduction-band bottom. The energy of so spread an electron depends on the cell. At its one k-point, the perfect crystal's lowest empty level lies 0.02 eV above the conduction-band bottom, and the electron gains up to 0.11 eV by exchange with itself.", "No starting structure put a second electron into the first one's distortion, so a state with two may lie lower than any here, which would deepen its level or add one.", "HSE06 often makes so wide a gap too narrow, by a few tenths of an eV or, in the widest, by over 2 eV, so levels may lie further from one edge or both than is given, and one just inside the true gap may be missed."]}, "run_times": {"this_property": ["Our DFT code, r²SCAN single point (18 atoms, 32 k-points): 8 s on 4 vCPUs (AMD EPYC).", "Our DFT code, HSE06 single point with band energies (18 atoms, 16 k-points, bands at 1 k-point): 31 s on 16 vCPUs (AMD EPYC).", "Our DFT code, r²SCAN single point with band energies (18 atoms, 75 k-points, bands at 4 k-points): 6 s on 4 vCPUs (AMD EPYC).", "Our DFT code, r²SCAN DFPT Γ-point phonons, permittivity and Born charges with their ground state (18 atoms, 32 k-points, 32-point k-mesh for the density and further k-points of its own for the field's response): 26 s on 16 vCPUs (AMD EPYC).", "pydefect, finite-size charge corrections, 13 runs: 2 to 3 s each on 4 vCPUs, summing to 29 s.", "Its runs, timed or not, include those on the perfect crystal, and the semilocal search for the defect's structures."]}}